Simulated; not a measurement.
{"formula": "Ba7Pd5", "space_group": "C2/m", "property": "orbital make-up of the electronic states", "method": {"name": "r²SCAN, with Löwdin's projections of the states", "program": "our DFT code", "known_error": "In our tests on 61 crystals, our DFT code and VASP agreed within 0.05 eV on a centre and 1 point on a share nine times in ten, but another choice of orbitals often changes a share by 10 to 60% of itself, and typically moves a centre by 0.1 eV, or by 0.3 for an early metal's d and 0.7 for a metal's p."}, "notes": ["Our DFT code projects the states on free atoms' orbitals, made orthogonal by Löwdin's method, and our own script averages over energy, so counts and shares are approximate.", "A shell's centre is the mean energy of the middle 80% of its filled states, over all its element's atoms, and its marks are the means around their 10% and 90% points. Its count includes its share of the bonds, so a formally empty shell has one too.", "Energies are from the Fermi level, and states are counted down to −12 eV, or −17 for Ba 5p. A shell may have gaps between its marks, so its centre is a mean and needn't be a level. Weight in a distant band can pull a mark far out, and the centre too.", "Densities of states are of both spins, and are converged to about 5%, except beside narrow peaks and in dips. Those at the Fermi level are averaged over about 0.1 eV, so beside a steep edge they take in its tail.", "The rest of the states lies in shells that aren't named, such as most elements' outer s, or in no orbital, as between the atoms. Most metals' empty p shells aren't projected on, so their neighbours' counts and shares take in part of that weight.", "The empty d shell of Ba is projected on for the shares, and not for the counts.", "The d shell of Ba is wide enough to take in part of the neighbours' states, so its weight at the Fermi level can be too high.", "These states are calculated without spin–orbit coupling, which would split Ba 5p."], "values": {"filled_shells": {"Ba 5p": {"electrons_per_atom": 6.0, "centre_eV": -14.08, "lower_mark_eV": -14.3, "upper_mark_eV": -13.9}, "Pd 4d": {"electrons_per_atom": 9.7, "centre_eV": -2.69, "lower_mark_eV": -3.0, "upper_mark_eV": -2.4}}, "states_at_the_fermi_level_per_eV_per_atom": 0.5, "mean_states_per_eV_per_atom_in_ranges_from_the_fermi_level": {"−1.5 to 0 eV": 0.36, "−0.3 to 0 eV": 0.55, "0 to 0.3 eV": 0.49, "0 to 1.5 eV": 0.9}, "shares_at_the_fermi_level_percent": {"Ba 5d": 65, "Pd 4d": 4, "the rest": 31}, "states_at_the_fermi_level_per_eV_per_atom_of_its_element": {"Ba 5d": 0.56, "Pd 4d": 0.044}}, "structure": {"cell": {"a": 15.04, "b": 4.475, "c": 13.631, "beta": 105.46}, "sites": [["Ba", "2a", 0, 0, 0], ["Ba", "4i", 0.1555, 0, 0.5513], ["Ba", "4i", 0.2398, 0, 0.8579], ["Ba", "4i", 0.4618, 0, 0.7155], ["Pd", "2d", 0, 0.5, 0.5], ["Pd", "4i", 0.1938, 0, 0.3114], ["Pd", "4i", 0.3839, 0, 0.0742]], "relaxed_in": "r²SCAN", "starting_structure": "a calculated one from the Alexandria database"}, "ground_state": {"method": "r²SCAN", "program": "our DFT code", "energy_above_hull_meV_per_atom": 38, "magnetic_order": "none"}, "notes_on_the_results": {"notes": ["Within 1.5 eV of the Fermi level the density of states, per eV and atom and averaged over about 0.1 eV, is highest (1.52) at the upper end of that range. Within 1.5 eV of the Fermi level it is lowest (0.040) at −0.95 eV."]}, "run_times": {"this_property": ["Our DFT code, r²SCAN single point with density of states, 2 runs (12 atoms, 192 k-points, 1,125-point k-mesh for the density of states): 59 to 89 s each on 16 vCPUs (AMD EPYC).", "Of these, the runs added for the analysis of the shells (methods run: r²SCAN) used 16 vCPU-minutes.", "Of these, the runs added for the analysis of the Fermi level (methods run: r²SCAN) used 24 vCPU-minutes.", "A calculation may also rest on runs that weren't added for it."]}}